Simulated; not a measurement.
{"formula": "Ca3SbP", "space_group": "R3c", "property": "orbital make-up of the electronic states", "method": {"name": "r²SCAN+rVV10, with Löwdin's projections of the states", "program": "our DFT code", "known_error": "In our tests on 61 crystals, our DFT code and VASP agreed within 0.05 eV on a centre and 1 point on a share nine times in ten, but another choice of orbitals often changes a share by 10 to 60% of itself, and typically moves a centre by 0.1 eV, or by 0.3 for an early metal's d and 0.7 for a metal's p."}, "notes": ["Our DFT code projects the states on free atoms' orbitals, made orthogonal by Löwdin's method, and our own script averages over energy, so counts and shares are approximate.", "A shell's centre is the mean energy of the middle 80% of its filled states, over all its element's atoms, and its marks are the means around their 10% and 90% points. Its count includes its share of the bonds, so a formally empty shell has one too.", "Energies are from the valence-band top, and states are counted down to −17 eV. A shell may have gaps between its marks, so its centre is a mean and needn't be a level. Weight in a distant band can pull a mark far out, and the centre too.", "The shares of the highest filled and the lowest empty state are means over any states that are degenerate with them. Those within 0.3 eV can differ, since a flatter band nearby can outweigh that state.", "The rest of the states lies in shells that aren't named, such as most elements' outer s, or in no orbital, as between the atoms. Most metals' empty p shells aren't projected on, so their neighbours' counts and shares take in part of that weight.", "The empty d shell of Ca is projected on for the shares, and not for the counts.", "The d shell of Ca is wide enough to take in part of the neighbours' states, so its weight in the filled states can be too high.", "These states are calculated without spin–orbit coupling, which would split Sb 5p.", "The remaining notes are on the crystal's structure and ground state.", "The gap in r²SCAN+rVV10 is typically 20 to 30% too narrow, by our tests."], "caution": "The crystal's structure or ground state is in some doubt; see the notes after the results.", "structure": {"cell": {"a": 7.636, "c": 18.436}, "sites": [["Ca", "18b", 0.0178, 0.415, 0], ["Sb", "6a", 0, 0, 0.4725], ["P", "6a", 0, 0, 0.2391]], "relaxed_in": "r²SCAN+rVV10", "starting_structure": "a calculated one from the Alexandria database"}, "values": {"filled_shells": {"Sb 5s": {"electrons_per_atom": 1.8, "centre_eV": -8.01, "lower_mark_eV": -8.1, "upper_mark_eV": -7.6}, "Sb 5p": {"electrons_per_atom": 4.9, "centre_eV": -1.05, "lower_mark_eV": -2.3, "upper_mark_eV": -0.5}, "P 3p": {"electrons_per_atom": 5.0, "centre_eV": -1.53, "lower_mark_eV": -2.4, "upper_mark_eV": -0.6}}, "shares_within_0.3_eV_of_the_valence_band_top_percent": {"Sb 5p": 46, "P 3p": 30, "Ca 3d": 22, "the rest": 2}, "shares_within_0.3_eV_of_the_conduction_band_bottom_percent": {"Ca 3d": 75, "Sb 5p": 2, "Sb 5s": 1, "P 3p": 1, "the rest": 22}, "shares_of_the_highest_filled_state_percent": {"Sb 5p": 47, "P 3p": 32, "Ca 3d": 20, "the rest": 1}, "shares_of_the_lowest_empty_state_percent": {"Ca 3d": 67, "Sb 5s": 3, "Sb 5p": 2, "the rest": 28}}, "ground_state": {"method": "r²SCAN+rVV10", "program": "our DFT code", "energy_above_hull_meV_per_atom": 39, "magnetic_order": "none"}, "notes_on_the_results": {"notes": ["The remaining notes are on the crystal's structure and ground state.", "The crystal lies 39 meV per atom above another structure of this formula, one from Alexandria in space group Pnma."]}, "run_times": {"this_property": ["Our DFT code, r²SCAN+rVV10 single point with density of states, 2 runs (10 atoms, 4×4×4 k-mesh, 9×9×9 k-mesh for the density of states): 27 to 30 s each on 16 vCPUs.", "Of these, the runs added for the analysis of the shells (methods run: r²SCAN+rVV10) used 8.0 vCPU-minutes.", "Of these, the runs added for the analysis of the band edges (methods run: r²SCAN+rVV10) used 7.2 vCPU-minutes.", "A calculation may also rest on runs that weren't added for it."]}}